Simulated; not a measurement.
{"formula": "Ta2Au", "space_group": "I4/mmm", "property": "plasma frequency and Fermi velocity", "method": {"name": "r²SCAN", "program": "The DFT code and BoltzTraP2 26.3.1", "known_error": "In our tests on 28 metals, its plasma frequencies missed the measured ones by 13% in the median and were mostly too high, most of all in the magnets Fe and FeSn, at 1.7 and 2.6 times the measured."}, "notes": ["BoltzTraP2 interpolated the bands from 335 irreducible k-points. The sums over the Fermi surface are at 300 K, without spin–orbit coupling. The plasma frequency is Drude's, unscreened. All electrons are taken to have one mean free path λ, which isn't calculated. Correlations that make electrons heavier are left out."], "structure": {"cell": {"a": 2.818, "c": 13.269}, "sites": [["Ta", "4e", 0, 0, 0.3348], ["Au", "2a", 0, 0, 0]], "relaxed_in": "r²SCAN", "starting_structure": "a calculated one from the Alexandria database"}, "values": {"plasma_frequency_eV": 6.15, "rms_fermi_velocity_1e5_m_per_s": 6.94, "resistivity_times_mean_free_path_1e-16_ohm_m2": 9.5, "lowest_plasma_frequency_eV": 5.34, "highest_plasma_frequency_eV": 6.51, "resistivity_times_mean_free_path_along_best_axis_1e-16_ohm_m2": 8.03, "resistivity_times_mean_free_path_along_worst_axis_1e-16_ohm_m2": 14.9}, "ground_state": {"method": "r²SCAN", "program": "dft", "energy_above_hull_meV_per_atom": 42, "magnetic_order": "none"}, "notes_on_the_results": {"notes": ["The plasma frequency is 6.51 eV in the ab plane and 5.34 along c, with a root mean square of 6.15. On their own k-mesh, these sums have 0.53 states per eV and atom at the Fermi level.", "The resistivity times λ is 8.03 × 10⁻¹⁶ Ω m² in the ab plane and 14.9 along c, with a harmonic mean of 9.50.", "The remaining notes are on the crystal's structure and ground state.", "Another structure of this formula, one from OQMD in space group Fmmm, lies 10 meV per atom below the crystal."]}, "run_times": {"this_property": ["r²SCAN single point with band energies, 3 runs (3 atoms, 800 k-points): from 5 s (bands at 157 k-points) to 7 s (bands at 320 k-points) on 4 vCPUs (AMD EPYC), summing to 18 s.", "BoltzTraP2, band interpolation and Boltzmann transport, 2 runs (3 atoms, 3 bands): 9 s (157 irreducible k-points) and 10 s (335 irreducible k-points) on 4 vCPUs (Intel Xeon).", "Together these used 2.5 vCPU-minutes."]}}